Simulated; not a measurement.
{"material": "ZrO2 with Ca on 6.25% of the cation sites and Nb on 12.5% of the cation sites, stress-free", "wanted": "its permittivity, stiffness and piezoelectric constants", "series": ["Fluorite oxides with 2 Ca on cation sites and 4 Nb on cation sites, in a cell of 32 formula units, stress-free: the host changes", "ZrO2 with 2 X on cation sites and 4 Nb on cation sites, in a cell of 32 formula units, stress-free: the element X changes", "ZrO2 with n Ca on cation sites and 2n Nb on cation sites, in a cell of 32 formula units, stress-free: the number n changes"], "method": "Plane-wave PAW DFT in our DFT code, at 0 K, in a neutral periodic cell of 32 formula units, Zr26Nb4Ca2O64, with a smooth cutoff centred at 570 eV (510 in HSE06). Structures were searched with the learned potential PET-MAD, and relaxed on the forces of r²SCAN+rVV10. The cations are in one fixed quasi-random arrangement. The search for the tetragonal phase leans against forms in which Hf and Zr lose their eighth bond, so such a form can lie lower. The cell's edges are relaxed and its angles held, but for the monoclinic one. Values in r²SCAN, PBEsol, LDA and HSE06 are each relaxed again in that functional, on its own lattice. Gaps are between the last filled and the first empty level on four k-points that include Γ, after a search for lower electronic states. Optical permittivities and Born charges are by perturbation theory, on k-points that our DFT code refines. The ions' harmonic response, the stiffness and the Berry phases are by finite differences on the k-point (¼, ¼, ¼), and in HSE06 on those four points.", "definitions": "Permittivities are relative and at fixed strain, stiffnesses are at fixed field, and piezoelectric constants are the proper ones. All are those of one domain, with no part from moving walls, hopping defects or a change of phase. Axes 1, 2 and 3 are x, y and z, which lie along or near each cell's a, b and c. In the polar phase a is the long axis, and c points along the polarisation as counted from the fluorite structure. The tetragonal phase has a cell like the fluorite's, and its fourfold axis is that of its largest shift, which is usually a. d33f is along c, with the plane across it clamped. A mean is a third of the trace. The effective polar frequency is that at which one vibration with all the Born charges' strength would give the ions' part of the permittivity. The shifts are means along axis 3, for a field or a strain along it, and linearity is tested only there. Coordinations are Hoppe's effective ones.", "known_errors": ["Mean errors of r²SCAN+rVV10 against measurements at room temperature, with marks that were set beforehand: monoclinic and polar fluorites' static permittivity, 17% on 4 values (mark 25%); bulk yttria-stabilised zirconia's static permittivity, 21% on 4 values (mark 20%) and 44% on 1 change with doping, which misses; doped tetragonal and cubic films' static permittivity, 41% on 6 values (mark 25%), which misses; yttria-stabilised zirconia's optical permittivity, 9% on 1 value (mark 10%).", "For HfO2 and its alloys alone, the sizes were off by these amounts: static permittivity −31 to +145% (8 values).", "For ZrO2 and its alloys alone, the sizes were off by these amounts: static permittivity −11 to +27% (6 values); optical permittivity +9% (1 value).", "Laboratories differ by up to about half on these permittivities. Stiffnesses, piezoelectric constants, strained films and uncompensated vacancies weren't checked against measurements.", "Against denser k-meshes, in one or two doped cells, the semilocal permittivities, stiffnesses and e33 moved by 0.2% at most, and the shears' e by under 2%, but the one k-point splits tetragonal HfO2's two equal principal values by up to 6%.", "In 16 polar cells VASP, along our DFT code's patterns of shifts, differed on average by 2.9% in the ions' part of ε33, 3.7% in e33 and 0.6% in C33.", "In 3 doped hafnias, the standard deviation between two or three quasi-random arrangements was 0 to 2% in the monoclinic phase's mean static permittivity, 1 to 5% in the polar one's, 18 to 39% in the tetragonal one's and 7 to 43% in e33.", "In 5 doped zirconias, the standard deviation between two or three quasi-random arrangements was 0 to 1% in the monoclinic phase's mean static permittivity, 1 to 10% in the polar one's, 2 to 7% in the tetragonal one's and 3 to 32% in e33."], "doubts": ["Some of these results are doubtful; see the notes after them."], "phases": {"polar orthorhombic (Pca2₁)": {"mean_static_permittivity": {"r²SCAN+rVV10": 28.3, "r²SCAN": 29.5, "PBEsol": 29.5, "LDA": 26.9, "HSE06": 28.4}, "static_permittivity_11_22_33": {"r²SCAN+rVV10": [22.8, 32.5, 29.6], "r²SCAN": [23.3, 34.1, 31.1], "PBEsol": [24.2, 34.3, 30.0], "LDA": [22.7, 30.6, 27.3], "HSE06": [22.5, 32.7, 30.2]}, "mean_optical_permittivity": {"r²SCAN+rVV10": 5.15, "r²SCAN": 5.12, "PBEsol": 5.63, "LDA": 5.62, "HSE06": 4.74}, "e33_C_per_m2": {"r²SCAN+rVV10": -1.46, "r²SCAN": -1.37, "PBEsol": -1.29, "LDA": -1.39, "HSE06": -1.32}, "e31_C_per_m2": {"r²SCAN+rVV10": -1.88, "r²SCAN": -2.33, "PBEsol": -1.75, "LDA": -1.27, "HSE06": -2.62}, "e32_C_per_m2": {"r²SCAN+rVV10": -1.94, "r²SCAN": -2.01, "PBEsol": -1.79, "LDA": -1.68, "HSE06": -1.99}, "e15_C_per_m2": {"r²SCAN+rVV10": -0.17, "r²SCAN": -0.24, "PBEsol": -0.17, "LDA": -0.09, "HSE06": -0.31}, "e24_C_per_m2": {"r²SCAN+rVV10": 1.08, "r²SCAN": 1.08, "PBEsol": 1.08, "LDA": 0.99, "HSE06": 0.9}, "d33_pm_per_V": {"r²SCAN+rVV10": -1.7, "r²SCAN": -1.1, "PBEsol": -1.4, "LDA": -2.1, "HSE06": -0.8}, "d31_pm_per_V": {"r²SCAN+rVV10": -3.8, "r²SCAN": -6.3, "PBEsol": -3.7, "LDA": -1.4, "HSE06": -8.0}, "d32_pm_per_V": {"r²SCAN+rVV10": -3.4, "r²SCAN": -3.2, "PBEsol": -3.2, "LDA": -3.1, "HSE06": -2.8}, "d15_pm_per_V": {"r²SCAN+rVV10": -2.1, "r²SCAN": -3.5, "PBEsol": -2.3, "LDA": -1.0, "HSE06": -4.6}, "d24_pm_per_V": {"r²SCAN+rVV10": 14.0, "r²SCAN": 14.4, "PBEsol": 14.9, "LDA": 12.4, "HSE06": 11.4}, "d33f_pm_per_V": {"r²SCAN+rVV10": -3.96, "r²SCAN": -3.75, "PBEsol": -3.62, "LDA": -3.72, "HSE06": -3.49}, "C11_C22_C33_GPa": {"r²SCAN+rVV10": [329, 368, 368], "r²SCAN": [298, 364, 368], "PBEsol": [322, 356, 357], "LDA": [368, 378, 374], "HSE06": [283, 375, 379]}, "C23_C13_C12_GPa": {"r²SCAN+rVV10": [125, 105, 127], "r²SCAN": [123, 92, 112], "PBEsol": [124, 106, 127], "LDA": [134, 126, 152], "HSE06": [124, 83, 105]}, "C44_C55_C66_GPa": {"r²SCAN+rVV10": [78, 76, 112], "r²SCAN": [76, 69, 105], "PBEsol": [73, 72, 107], "LDA": [79, 83, 117], "HSE06": [80, 66, 104]}, "Hill_bulk_and_shear_moduli_GPa": {"r²SCAN+rVV10": [197, 98], "r²SCAN": [186, 94], "PBEsol": [194, 93], "LDA": [216, 101], "HSE06": [182, 95]}, "gap_eV": {"r²SCAN+rVV10": 3.52, "r²SCAN": 3.54, "PBEsol": 3.09, "LDA": 3.1, "HSE06": 4.73}, "lattice_constants_A": {"r²SCAN+rVV10": [5.268, 5.052, 5.096], "r²SCAN": [5.287, 5.064, 5.109], "PBEsol": [5.254, 5.042, 5.084], "LDA": [5.205, 5.007, 5.044], "HSE06": [5.273, 5.049, 5.095]}, "what_explains_them_in_r²SCAN+rVV10": {"volume_per_cation_site_A3": 33.9, "density_g_per_cm3": 5.889, "by_element": {"Nb": {"coordination": 6.3, "bond_A": 2.037, "bader_charge_e": 2.87, "mean_born_charge_e": 6.23, "shift_against_O_pm_per_MV_per_cm": 0.98, "shift_against_O_pm_per_percent_of_strain": -1.07}, "Zr": {"coordination": 6.6, "bond_A": 2.141, "bader_charge_e": 2.69, "mean_born_charge_e": 5.42, "shift_against_O_pm_per_MV_per_cm": 1.03, "shift_against_O_pm_per_percent_of_strain": -1.11}, "Ca": {"coordination": 6.8, "bond_A": 2.301, "bader_charge_e": 1.58, "mean_born_charge_e": 2.58, "shift_against_O_pm_per_MV_per_cm": 0.93, "shift_against_O_pm_per_percent_of_strain": -1.13}, "O": {"coordination": 3.3, "bond_A": 2.128, "bader_charge_e": -1.32, "mean_born_charge_e": -2.67}}, "largest_shear_stress_that_the_held_shape_leaves_GPa": 0.3, "anions'_mean_polar_shift_A": 0.269, "effective_polar_frequency_per_cm": 287, "ions'_part_of_the_permittivity_33": {"linear": 24.5, "between fields of ±1 MV/cm": 24.6}, "with_the_ions_clamped": {"e33_C_per_m2": 0.63, "C33_GPa": 423}, "ions'_part_of_e33_C_per_m2": {"linear": -2.09, "between strains of ±0.5%": -2.11}}}, "tetragonal (P4₂/nmc)": {"mean_static_permittivity": {"r²SCAN+rVV10": 64.7, "r²SCAN": 53.7, "PBEsol": 75.7, "LDA": 42.6, "HSE06": 40.3}, "static_permittivity's_principal_values": {"r²SCAN+rVV10": [19.5, 76.5, 98.1], "r²SCAN": [19.1, 60.1, 81.8], "PBEsol": [21.4, 92.5, 113.1], "LDA": [24.2, 50.6, 53.1], "HSE06": [19.1, 39.3, 62.4]}, "mean_optical_permittivity": {"r²SCAN+rVV10": 5.14, "r²SCAN": 5.04, "PBEsol": 5.63, "LDA": 5.71, "HSE06": 4.67}, "gap_eV": {"r²SCAN+rVV10": 3.54, "r²SCAN": 3.7, "PBEsol": 3.11, "LDA": 2.88, "HSE06": 4.94}, "lattice_constants_A": {"r²SCAN+rVV10": [5.241, 5.076, 5.094], "r²SCAN": [5.308, 5.094, 5.111], "PBEsol": [5.215, 5.065, 5.084], "LDA": [5.105, 5.032, 5.043], "HSE06": [5.306, 5.08, 5.101]}, "share_of_Hf_and_Zr_with_eight_bonds_of_those_that_vacancies_allow": {"r²SCAN+rVV10": 0.92, "r²SCAN": 0.46, "PBEsol": 0.92, "LDA": 0.92, "HSE06": 0.27}, "no_value": {"r²SCAN+rVV10": "It's unstable against some strain, so nothing that rests on its stiffness is given."}, "what_explains_them_in_r²SCAN+rVV10": {"volume_per_cation_site_A3": 33.88, "density_g_per_cm3": 5.893, "by_element": {"Nb": {"coordination": 5.2, "bond_A": 1.973, "bader_charge_e": 2.86, "mean_born_charge_e": 6.31, "shift_against_O_pm_per_MV_per_cm": 5.92}, "Zr": {"coordination": 6.4, "bond_A": 2.143, "bader_charge_e": 2.69, "mean_born_charge_e": 5.47, "shift_against_O_pm_per_MV_per_cm": 4.16}, "Ca": {"coordination": 7.6, "bond_A": 2.34, "bader_charge_e": 1.59, "mean_born_charge_e": 2.55, "shift_against_O_pm_per_MV_per_cm": 5.28}, "O": {"coordination": 3.1, "bond_A": 2.121, "bader_charge_e": -1.32, "mean_born_charge_e": -2.7}}, "largest_shear_stress_that_the_held_shape_leaves_GPa": 0.6, "anions'_mean_tetragonal_shift_along_a_b_c_A": [0.29, 0.04, 0.04], "effective_polar_frequency_per_cm": 180, "ions'_part_of_the_permittivity_33": {"linear": 83.4, "between fields of ±1 MV/cm": 105.6}}}, "monoclinic (P2₁/c)": {"mean_static_permittivity": {"r²SCAN+rVV10": 21.1, "r²SCAN": 21.5, "PBEsol": 21.9, "LDA": 20.6, "HSE06": 20.7}, "static_permittivity's_principal_values": {"r²SCAN+rVV10": [16.9, 22.2, 24.1], "r²SCAN": [17.3, 22.5, 24.7], "PBEsol": [17.6, 23.0, 25.3], "LDA": [16.6, 21.6, 23.6], "HSE06": [16.9, 21.6, 23.7]}, "mean_optical_permittivity": {"r²SCAN+rVV10": 4.99, "r²SCAN": 4.95, "PBEsol": 5.42, "LDA": 5.42, "HSE06": 4.58}, "Hill_bulk_and_shear_moduli_GPa": {"r²SCAN+rVV10": [164, 91]}, "gap_eV": {"r²SCAN+rVV10": 3.54, "r²SCAN": 3.5, "PBEsol": 3.07, "LDA": 3.1, "HSE06": 4.65}, "lattice_constants_A": {"r²SCAN+rVV10": [5.275, 5.122, 5.227], "r²SCAN": [5.316, 5.148, 5.224], "PBEsol": [5.282, 5.124, 5.208], "LDA": [5.224, 5.079, 5.176], "HSE06": [5.314, 5.146, 5.197]}, "what_explains_them_in_r²SCAN+rVV10": {"angles_deg": [90.0, 90.0, 99.1], "volume_per_cation_site_A3": 34.87, "density_g_per_cm3": 5.726, "by_element": {"Nb": {"coordination": 6.2, "bond_A": 2.03, "bader_charge_e": 2.86, "mean_born_charge_e": 6.16, "shift_against_O_pm_per_MV_per_cm": 0.63}, "Zr": {"coordination": 6.7, "bond_A": 2.14, "bader_charge_e": 2.68, "mean_born_charge_e": 5.35, "shift_against_O_pm_per_MV_per_cm": 0.61}, "Ca": {"coordination": 6.8, "bond_A": 2.294, "bader_charge_e": 1.58, "mean_born_charge_e": 2.57, "shift_against_O_pm_per_MV_per_cm": 0.5}, "O": {"coordination": 3.3, "bond_A": 2.128, "bader_charge_e": -1.32, "mean_born_charge_e": -2.64}}, "largest_shear_stress_that_the_held_shape_leaves_GPa": 0.5, "effective_polar_frequency_per_cm": 340, "ions'_part_of_the_permittivity_33": {"linear": 17.3, "between fields of ±1 MV/cm": 17.3}}}}, "changes": {"from": "ZrO2, stress-free", "the polar phase's mean static permittivity": {"r²SCAN+rVV10": 3.3, "r²SCAN": 3.7, "PBEsol": 3.1, "LDA": 2.4, "HSE06": 3.6, "methods_agree_on_the_sign": "yes"}, "the polar phase's e33, in C/m²": {"r²SCAN+rVV10": 0.2, "r²SCAN": 0.11, "PBEsol": 0.27, "LDA": 0.39, "HSE06": 0.09, "methods_agree_on_the_sign": "yes"}, "the polar phase's d33 with its plane clamped, in pm/V": {"r²SCAN+rVV10": 0.47, "r²SCAN": 0.15, "PBEsol": 0.67, "LDA": 1.04, "HSE06": 0.07, "methods_agree_on_the_sign": "yes"}, "the tetragonal phase's mean static permittivity": {"r²SCAN+rVV10": 16.0, "r²SCAN": -3.1, "PBEsol": 24.2, "LDA": 2.4, "HSE06": -12.0, "methods_agree_on_the_sign": "no"}, "the monoclinic phase's mean static permittivity": {"r²SCAN+rVV10": 1.3, "r²SCAN": 1.4, "PBEsol": 1.3, "LDA": 1.1, "HSE06": 1.5, "methods_agree_on_the_sign": "yes"}}, "r²SCAN+rVV10_structure_of_the_polar_phase": {"cell_A": [[10.536, 0.0, 0.0], [0.0, 10.103, 0.0], [0.0, 0.0, 10.191]], "fractional_positions": {"Nb": "0.9837 0.9904 0.9973; 0.4818 0.4906 0.5033; 0.5179 0.2593 0.2467; 0.2653 0.4901 0.7561", "Zr": "0.9840 0.9933 0.5006; 0.0105 0.7555 0.7494; 0.0186 0.7564 0.2496; 0.9843 0.4918 0.9996; 0.9812 0.4935 0.5028; 0.0132 0.2603 0.7515; 0.0139 0.2626 0.2537; 0.7613 0.9865 0.7514; 0.7658 0.9945 0.2472; 0.7272 0.7539 0.9991; 0.7380 0.7607 0.4971; 0.7664 0.4964 0.2481; 0.7373 0.2582 0.9950; 0.7351 0.2591 0.5012; 0.4864 0.9875 0.9998; 0.4858 0.9880 0.5061; 0.5169 0.7599 0.2588; 0.4987 0.5023 0.9898; 0.5139 0.2537 0.7459; 0.2644 0.9910 0.7496; 0.2645 0.9931 0.2490; 0.2381 0.7575 0.0046; 0.2350 0.7609 0.5026; 0.2687 0.4921 0.2480; 0.2382 0.2544 0.9972; 0.2333 0.2601 0.5007", "Ca": "0.7595 0.4917 0.7495; 0.5108 0.7548 0.7489", "O": "0.8630 0.8524 0.8759; 0.8849 0.8571 0.6245; 0.8664 0.8585 0.3707; 0.8965 0.8670 0.1217; 0.9380 0.5960 0.8315; 0.8233 0.5988 0.5616; 0.9391 0.5902 0.3198; 0.8263 0.5962 0.0802; 0.8787 0.3442 0.8816; 0.8866 0.3499 0.6197; 0.8624 0.3601 0.3737; 0.8881 0.3555 0.1264; 0.9375 0.0818 0.8267; 0.8178 0.0910 0.5692; 0.9315 0.0949 0.3207; 0.8179 0.0846 0.0616; 0.6225 0.9031 0.8812; 0.6359 0.8913 0.6208; 0.6165 0.9018 0.3741; 0.6349 0.8901 0.1289; 0.6520 0.6353 0.8691; 0.5666 0.6439 0.5508; 0.6880 0.6643 0.3209; 0.5683 0.6512 0.0978; 0.6054 0.3727 0.8788; 0.6193 0.3928 0.6100; 0.6039 0.3934 0.3682; 0.6424 0.3897 0.1241; 0.6874 0.1594 0.8142; 0.5704 0.1547 0.5699; 0.6838 0.1679 0.3130; 0.5676 0.1561 0.0821; 0.3552 0.8637 0.8811; 0.3739 0.8609 0.6194; 0.3668 0.8649 0.3743; 0.3861 0.8539 0.1271; 0.4187 0.5713 0.8160; 0.3183 0.5848 0.5738; 0.4325 0.5897 0.3345; 0.3228 0.5875 0.0704; 0.3568 0.3509 0.8691; 0.3817 0.3620 0.6242; 0.3682 0.3555 0.3740; 0.3988 0.3539 0.1258; 0.4332 0.0907 0.8239; 0.3219 0.0991 0.5748; 0.4384 0.1060 0.3167; 0.3169 0.0911 0.0730; 0.1065 0.8883 0.8806; 0.1316 0.8967 0.6267; 0.1165 0.8933 0.3752; 0.1368 0.8963 0.1231; 0.1885 0.6525 0.8143; 0.0713 0.6605 0.5702; 0.1900 0.6616 0.3181; 0.0753 0.6554 0.0745; 0.1226 0.4002 0.8720; 0.1375 0.3960 0.6292; 0.1161 0.3957 0.3756; 0.1402 0.3828 0.1241; 0.1796 0.1575 0.8228; 0.0688 0.1600 0.5703; 0.1833 0.1594 0.3205; 0.0613 0.1450 0.0664"}}, "notes_on_the_results": {"doubts": ["In r²SCAN and HSE06 the tetragonal cell has distorted with the cell's own period, and only 27 to 46% of the Hf and Zr that could have eight bonds keep them. That can halve its permittivity. The other methods are in a less distorted form.", "In r²SCAN+rVV10 the tetragonal cell would deform if it were wholly free, so its permittivity is only that of a held cell. The other methods weren't tested for that.", "The tetragonal phase's ions don't respond linearly to fields of ±1 MV/cm in r²SCAN+rVV10, so its linear values may hold only for much smaller ones.", "The methods disagree widely on the tetragonal phase's mean static permittivity: from 40.3 to 75.7."]}, "run_times": ["one phase's search with PET-MAD, and its r²SCAN+rVV10 relaxations in our DFT code, 6 runs (96 atoms): 135 to 1,093 s each on 8 vCPUs (AMD EPYC, Intel Xeon).", "r²SCAN+rVV10 relaxations and responses to fields and strains, for 3 phases, in our DFT code (96 atoms): 2,289 s on 16 vCPUs (AMD EPYC).", "the phases relaxed again in r²SCAN, in our DFT code, with steps from PET-MAD (96 atoms): 153 s on 8 vCPUs (AMD EPYC).", "r²SCAN relaxations and responses to fields and strains, for 3 phases, in our DFT code (96 atoms): 4,062 s on 16 vCPUs (Intel Xeon).", "the phases relaxed again in PBEsol, in our DFT code, with steps from PET-MAD (96 atoms): 104 s on 8 vCPUs (AMD EPYC).", "PBEsol relaxations and responses to fields and strains, for 3 phases, in our DFT code (96 atoms): 1,001 s on 16 vCPUs (Intel Xeon).", "the phases relaxed again in LDA, in our DFT code, with steps from PET-MAD (96 atoms): 248 s on 8 vCPUs (AMD EPYC).", "LDA relaxations and responses to fields and strains, for 3 phases, in our DFT code (96 atoms): 978 s on 16 vCPUs (AMD EPYC).", "HSE06 relaxations and responses to fields and strains, for 3 phases, in our DFT code (96 atoms): 347 s on one H100."]}